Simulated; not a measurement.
{"formula": "La2MgN", "space_group": "Imma", "property": "electric field gradients and quadrupole couplings", "method": {"name": "r²SCAN+rVV10", "program": "dft", "known_error": "In our tests on 74 crystals, none a known magnet or with a U, 83 quadrupole couplings lay typically 10% from the measured ones, but small ones can be far off, and in four salts with nearly degenerate d orbitals Fe's Mössbauer splittings were mostly 1.6 to 3 times too large."}, "notes": ["The gradients are for atoms at rest. Vzz is the tensor's principal value of largest size. A coupling is the size of eQVzz/h, for the isotope's tabulated quadrupole moment Q (Stone, IAEA, INDC(NDS)-0833, 2021). A site's number counts its element's sites in the structure's order.", "The gradients are those of the magnetic state, whose order, uneven filling of the orbitals or slight distortion can give a site a gradient or an asymmetry that the structure's symmetry forbids. Where it makes a site's atoms differ, the largest is given. An NQR line leaves out the hyperfine field of that order, which would split it."], "caution": "Some of these results are doubtful; see the notes after them.", "structure": {"cell": {"a": 5.393, "b": 7.721, "c": 10.614}, "sites": [["La", "4a", 0, 0, 0], ["La", "4e", 0, 0.25, 0.3541], ["Mg", "4e", 0, 0.25, 0.6856], ["N", "4e", 0, 0.25, 0.1389]], "relaxed_in": "r²SCAN+rVV10", "starting_structure": "a calculated one from the Alexandria database"}, "values": {"sites": {"La1": {"Vzz_1e21_V_per_m2": -40.1, "asymmetry": 0.39, "isotope": "139La", "quadrupole_coupling_size_MHz": 200, "highest_NQR_line_MHz": 42.1}, "La2": {"Vzz_1e21_V_per_m2": 19.1, "asymmetry": 0.07, "isotope": "139La", "quadrupole_coupling_size_MHz": 95.1, "highest_NQR_line_MHz": 20.4}, "Mg": {"Vzz_1e21_V_per_m2": -0.32, "asymmetry": 0.3, "isotope": "25Mg", "quadrupole_coupling_size_MHz": 1.56, "highest_NQR_line_MHz": 0.46}, "N": {"Vzz_1e21_V_per_m2": -1.6, "asymmetry": 0.6, "Vzz_axis": "along c (towards a neighbouring La)", "isotope": "14N", "quadrupole_coupling_size_MHz": 0.79, "highest_NQR_line_MHz": 0.712}}}, "ground_state": {"method": "r²SCAN+rVV10", "program": "dft", "energy_above_hull_meV_per_atom": 115, "magnetic_order": "ferromagnetic", "kind_of_order_is_decided_in_this_method": false}, "notes_on_the_results": {"notes": ["By Löwdin's projections, N's p orbital along the axis of Vzz holds 1.37 electrons, and the two across it 1.36 each on average. These counts move charge from anions to cations, so they compare only between sites with like neighbours, and to about 0.03 electron. In our tests an imbalance of under 0.2 electron followed the gradient poorly.", "At La1, La2 and Mg, a coarser mesh of k-points may change the gradient by up to a quarter, or by 0.04 × 10²¹ V/m² where it is small.", "The remaining notes are on the crystal's structure and ground state.", "The magnetic order is undecided, since the lowest states are too close to rank with confidence. DFT often gives a metal weak moments that the real one lacks, so this one's may not be real."]}, "run_times": {"this_property": ["r²SCAN+rVV10 single point with electric field gradients, 2 runs (8 atoms, spin-polarised): 56 s (864 k-points) and 1.8 min (1,944 k-points) on 16 vCPUs (Intel Xeon).", "r²SCAN+rVV10 single point (8 atoms, 540 k-points, spin-polarised): 58 s on 16 vCPUs (Intel Xeon).", "Together these used 58 vCPU-minutes."]}}